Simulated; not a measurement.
{"step": "MoCl5* + SiI3* → MoCl4* + SiClI3*", "face": "hexagonal MoSi₂(10-11)", "about": "Part of a network of reactions for the thermal atomic layer deposition of MoSi2 on itself. The slab was cut from the crystal at rev-vdW-DF2's lattice (a = 4.612, c = 6.600 Å), and is 6.8 Å thick, with its lowest 45% of atoms held and Si outermost. In rev-vdW-DF2 it had the lowest surface energy, by only 0.7%, of 24 endings of 6 low-index faces that aren't polar, each in its smallest cell, at chemical potentials midway between those of the film's equilibria with its two neighbouring solids. In rev-vdW-DF2's tests of this slab with Cl, CO and an adatom, a finer k-mesh than the energies' moved an energy of adsorption by up to 0.02 eV (1.5%), a wider cell (where the site was the same) by 0.02 eV (1.3%), and more held layers by 0.03 eV (2.0%), where the percentages are of those energies' mean size. The solid MoSi2 of a cycle's reactions is the usual form, against which this one's static energy is +0.028 eV an atom in rev-vdW-DF2. The film is taken to be this form of the crystal, though it may grow in another, or be amorphous.", "method": "Plane-wave PAW DFT in our DFT code. rev-vdW-DF2 made the structures and vibrations, from starts that learned potentials proposed, and r²SCAN+rVV10, optB88-vdW and RPBE are single points on those structures. optB88-vdW is close kin to rev-vdW-DF2, so their agreement shows little, and RPBE has no dispersion, so it binds large fragments too weakly. A star marks what is adsorbed. Each fragment is alone in its cell on a clean face, where a film that grows is crowded and rough. Energies are electronic, with no zero-point energy unless they say so. The slab is Mo30Si70, with its lowest 45 atoms held, in a cell of 1.78 nm² by 27.5 Å, with a dipole correction. Its k-mesh is 2×2 shifted for structures and 2×2 shifted for energies, which are extrapolated from a Gaussian smearing of 0.2 eV. Each energy had a search for lower electronic states. rev-vdW-DF2's also tested for a magnet, and the other methods have spin only where it found one. Wavenumbers are with the slab held still, so by the reduced mass the stretch of a bond to one of its atoms is too low, by up to about half where that atom is much the lighter. Reactants and products are each at their lowest found, and apart, from runs that aren't among those timed here. For a metal complex that any cycle doses, a whole silane, H2, O2, O3 and N2O, that is only among the forms in which it lands from the gas. Atoms count as bonded within 1.22 times the sum of their covalent radii plus 0.1 Å, and hollows of different stacking aren't told apart.", "search": "The learned potential PET-MAD began 36 scans and 80 guesses with the bonds half made, and refined the lowest, which it also tried at 24 other places. Another learned potential climbed from 32 copies of the lowest tops. DFT tried 2 of the lowest paths, and a lower one may exist. Moves between sites and conformers are taken to be faster than the step. One calculator jumped between all these structures, which is the likely cause of any warning on its trajectory's energy.", "known_errors": ["Against 15 barriers of small molecules on Ru, Rh, Ir and NiAl, derived from measurements (three are those of functionals that match molecular beams, one of them RPBE), the mean absolute error was 0.41 eV (46% of the mean size) in rev-vdW-DF2, 0.50 (55%) in r²SCAN+rVV10, 0.35 (39%) in optB88-vdW and 0.16 (18%) in RPBE. On average rev-vdW-DF2 put the 7 from the gas 0.56 eV (77%) too low, the 5 splittings on the surface 0.29 eV (31%) too low and the 3 recombinations 0.28 eV (22%) too high. In rev-vdW-DF2, 29 differences between them of over 0.2 eV (0.87 on average) were 58% off, and 86% had the right sign. So rev-vdW-DF2 missed our pass mark (0.2 eV and 25%, with differences under 50% off and 85% right in sign). RPBE met it. Trends between faces are barely tested. No measured case had a halogen, a precursor or a large ligand, or was on Mo or a silicide.", "In all 26 whole reactions that were checked against tabulated enthalpies (of metal halides, carbonyls and RuO₄), all four methods put the way from the gaseous precursor to the film too far uphill, by a mean 1.6 to 1.9 eV a molecule (47% to 57% of the mean size). Their spread doesn't show this error, and how it's shared among the steps is unknown.", "A random 162 steps were searched again on PET-MAD alone, about three times as hard and from another seed. In rev-vdW-DF2 its top was over 0.1 eV lower (about 14% of a typical barrier) in 24, and that much higher in 11. Only 10 of the lower ones were converged saddles that lead to the products, and those were at most 0.5 eV lower.", "As a test of the program alone, VASP made r²SCAN+rVV10 single points on the same structures for 1099 steps of smaller fragments without spin. Its barriers differed from our DFT code's by a mean 0.004 eV (0.6% of their mean size), and by at most 0.03."], "outcome": "On the lowest proposed path DFT couldn't converge this step's saddle, so the barrier is only an estimate, which may be too high or too low. The top is no stationary point: DFT relaxed it with its reacting coordinates held where PET-MAD's path was highest, and with springs on any other bond within the adsorbate that was about to part. ", "in_rev-vdW-DF2": {"apart": {"MoCl5*": "Mo to 2 Mo and 2 Si; Cl to 1 Si (×3); Cl to 1 Mo and 1 Si", "SiI3*": "Si to 1 Mo and 2 Si; I to 1 Si; I to 1 Mo and 1 Si", "MoCl4*": "Mo to 1 Mo and 3 Si; Cl to 1 Si; Cl to 1 Mo and 1 Si", "SiClI3*": "no bond to the slab"}, "at_the_top": {"bonds_to_the_slab_Å": {"Mo1–Si(s)": [2.52, 2.61], "Mo1–Mo(s)": [3.2, 3.27], "Cl2–Si(s)": [2.33], "Cl4–Si(s)": [2.22], "Cl5–Si(s)": [2.21], "Cl6–Mo(s)": [2.48], "I9–Si(s)": [2.71]}, "own_bonds_Å": {"Mo1–Cl2": 2.48, "Mo1–Cl3": 2.42, "Mo1–Cl4": 2.54, "Mo1–Cl5": 2.55, "Mo1–Cl6": 2.41, "Cl3–Si8": 2.69, "I7–Si8": 2.5, "Si8–I9": 2.77, "Si8–I10": 2.56}, "bader_charge_e": -1.87, "bader_charges_e": {"Mo1": 1.13, "Cl2": -0.58, "Cl3": -0.49, "Cl4": -0.67, "Cl5": -0.64, "Cl6": -0.57, "I7": -0.38, "Si8": 0.98, "I9": -0.28, "I10": -0.38}, "work_function_eV": {"clean": 5.08, "with_it": 5.29}, "d_band_centre_of_the_bonded_atoms_when_clean_eV": -0.18, "moment_of_the_cell_μB": 0.76, "largest_move_of_a_slab_atom_Å": 1.31, "wavenumbers_cm-1": "14i 13 22 31 37 44 52 63 71 75 83 90 106 118 126 145 160 165 180 188 210 217 251 255 271 273 288 291 301 337"}}, "notes": ["SiClI3* is taken as it lands from the gas, with no full bond from its Si to the slab. A form with one may be much lower, and may be the one in which it lands on another face.", "Whatever has over nine atoms other than H is in a wider cell than the rest. Each energy is taken against its own cell's clean slab."], "notes_on_the_results": {"doubts": ["MoCl5* moves an atom of the slab by 0.99 Å, so it doesn't simply lie on the face as that was cut.", "SiI3* moves an atom of the slab by 0.9 Å, so it doesn't simply lie on the face as that was cut.", "MoCl4* moves an atom of the slab by 0.96 Å, so it doesn't simply lie on the face as that was cut.", "The top moves an atom of the slab by 1.31 Å, so it doesn't simply lie on the face as that was cut."]}, "run_times": ["a search for a fragment's poses with the learned potential PET-MAD (106 atoms): 1,576 s on 16 vCPUs (Intel Xeon).", "a search for a step's saddles with the learned potential PET-MAD (110 atoms): 4,027 s on 16 vCPUs (AMD EPYC).", "rev-vdW-DF2 search for a saddle and its ends in our DFT code, with the learned potential PET-MAD choosing the steps (110 atoms): 27,086 s on 16 vCPUs (Intel Xeon).", "rev-vdW-DF2 relaxation of a slab in our DFT code (100 atoms): 159 s on 16 vCPUs (Intel Xeon).", "rev-vdW-DF2 single point on a slab in our DFT code, with a search for lower electronic states, 3 runs (100 to 110 atoms): 29 to 321 s each on 16 vCPUs (AMD EPYC, Intel Xeon).", "r²SCAN+rVV10 single point on a slab in our DFT code, with a search for lower electronic states, 2 runs (100 to 110 atoms): 125 to 835 s each on 16 vCPUs (Intel Xeon).", "optB88-vdW single point on a slab in our DFT code, with a search for lower electronic states, 2 runs (100 to 110 atoms): 38 to 562 s each on 16 vCPUs (AMD EPYC, Intel Xeon).", "RPBE single point on a slab in our DFT code, with a search for lower electronic states, 2 runs (100 to 110 atoms): 56 to 201 s each on 16 vCPUs (Intel Xeon).", "searches for saddles and their ends with a learned potential, and not DFT (110 atoms): 39 s on one shared H100.", "rev-vdW-DF2 force constants of an adsorbate by finite differences in our DFT code, 2 runs (110 atoms): 1,094 to 3,085 s each on 16 vCPUs (AMD EPYC, Intel Xeon)."]}